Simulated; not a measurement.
{"formula": "RbLiSr2I6", "space_group": "R3", "property": "orbital make-up of the electronic states", "method": {"name": "r²SCAN+rVV10, with Löwdin's projections of the states", "program": "our DFT code", "known_error": "In our tests on 61 crystals, our DFT code and VASP agreed within 0.05 eV on a centre and 1 point on a share nine times in ten, but another choice of orbitals often changes a share by 10 to 60% of itself, and typically moves a centre by 0.1 eV, or by 0.3 for an early metal's d and 0.7 for a metal's p."}, "notes": ["Our DFT code projects the states on free atoms' orbitals, made orthogonal by Löwdin's method, and our own script averages over energy, so counts and shares are approximate.", "A shell's centre is the mean energy of the middle 80% of its filled states, over all its element's atoms, and its marks are the means around their 10% and 90% points. Its count includes its share of the bonds, so a formally empty shell has one too.", "Energies are from the valence-band top, and states are counted down to −17 eV. A shell may have gaps between its marks, so its centre is a mean and needn't be a level. Weight in a distant band can pull a mark far out, and the centre too.", "The shares of the highest filled and the lowest empty state are means over any states that are degenerate with them. Those within 0.3 eV can differ, since a flatter band nearby can outweigh that state.", "The empty d shell of Sr is projected on for the shares, and not for the counts.", "The d shell of Sr is wide enough to take in part of the neighbours' states, so its weight in the filled states can be too high.", "These states are calculated without spin–orbit coupling, which would split I 5p and Rb 4p.", "The remaining notes are on the crystal's structure and ground state.", "The gap of a halide in r²SCAN+rVV10 is typically 25 to 35% too narrow, by our tests.", "With spin–orbit coupling a gap in r²SCAN+rVV10 is usually too narrow, so it needn't be nearer the real one than the gap without."], "caution": "Some of these results are doubtful; see the notes after them.", "values": {"filled_shells": {"Rb 4p": {"electrons_per_atom": 6.0, "centre_eV": -9.51, "lower_mark_eV": -9.7, "upper_mark_eV": -9.5}, "I 5p": {"electrons_per_atom": 5.7, "centre_eV": -0.89, "lower_mark_eV": -1.8, "upper_mark_eV": -0.2}}, "shares_within_0.3_eV_of_the_valence_band_top_percent": {"I 5p": 97, "Sr 4d": 2, "the rest": 1}, "shares_within_0.3_eV_of_the_conduction_band_bottom_percent": {"Sr 4d": 48, "I 5p": 3, "the rest": 49}, "shares_of_the_highest_filled_state_percent": {"I 5p": 98, "Sr 4d": 1, "the rest": 1}, "shares_of_the_lowest_empty_state_percent": {"I 5p": 1, "Sr 4d": 1, "the rest": 99}}, "structure": {"cell": {"a": 8.25, "c": 22.251}, "sites": [["Rb", "3a", 0, 0, 0], ["Li", "3a", 0, 0, 0.4777], ["Sr", "3a", 0, 0, 0.2899], ["Sr", "3a", 0, 0, 0.8039], ["I", "9b", 0.0119, 0.3263, 0.5539], ["I", "9b", 0.0258, 0.6232, 0.0595]], "relaxed_in": "r²SCAN+rVV10", "starting_structure": "a calculated one from the Alexandria database"}, "ground_state": {"method": "r²SCAN+rVV10", "program": "our DFT code", "energy_above_hull_meV_per_atom": 68, "magnetic_order": "none"}, "notes_on_the_results": {"notes": ["The highest energy at which Rb 4p holds most of the states is −9.47 eV, and the next band begins 7.20 eV above that.", "The rest of the states lies in shells that aren't named, such as most elements' outer s, or in no orbital, as between the atoms. At the conduction-band bottom it is so large that the named shells are a poor description. Most metals' empty p shells aren't projected on, so their neighbours' counts and shares take in part of that weight."]}, "run_times": {"this_property": ["Our DFT code, r²SCAN+rVV10 single point with density of states, 2 runs (10 atoms, 4×4×4 k-mesh, 8×8×8 k-mesh for the density of states): 26 to 70 s each on 16 vCPUs.", "Of these, the runs added for the analysis of the shells (methods run: r²SCAN+rVV10) used 6.9 vCPU-minutes.", "Of these, the runs added for the analysis of the band edges (methods run: r²SCAN+rVV10) used 19 vCPU-minutes.", "A calculation may also rest on runs that weren't added for it."]}}